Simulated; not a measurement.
{"formula": "TaV2Mo", "space_group": "P4/mmm", "property": "Bader charges", "method": {"name": "r²SCAN, with Bader's analysis of the density", "program": "our DFT code", "known_error": "In our tests on over 100 crystals, our DFT code's and VASP's mean charges of an element differed by 0.01 e in the median, and by about 0.3 e at most, in perchlorates, where our DFT code's match a calculation with all the electrons."}, "notes": ["A Bader charge is not an oxidation state: in a salt it's usually smaller, and in an alloy it also counts how the atoms share the space.", "Our own script averages the atoms' charges, and gives any maximum of the density on a bond between two like atoms of a non-metal or metalloid to those atoms.", "Electrons between the atoms, as in an electride, count as an atom's unless the density has a maximum there.", "The values leave out spin–orbit coupling."], "caution": "The crystal's structure or ground state is in some doubt; see the notes after the results.", "structure": {"cell": {"a": 3.094, "c": 6.271}, "sites": [["Ta", "1a", 0, 0, 0], ["V", "2h", 0.5, 0.5, 0.2629], ["Mo", "1b", 0, 0, 0.5]], "relaxed_in": "r²SCAN", "starting_structure": "a calculated one from the Alexandria database"}, "values": {"mean_charges_e": {"Ta": -0.21, "V": 0.46, "Mo": -0.71}, "mean_basin_volumes_Å3": {"Ta": 18.6, "V": 11.6, "Mo": 18.2}}, "ground_state": {"method": "r²SCAN", "program": "our DFT code", "energy_above_hull_meV_per_atom": 110, "magnetic_order": "antiferromagnetic", "kind_of_order_is_decided_in_this_method": false}, "notes_on_the_results": {"notes": ["The remaining notes are on the crystal's structure and ground state.", "The magnetic order is undecided, since the lowest states are too close to rank with confidence. DFT often gives a metal weak moments that the real one lacks, so this one's may not be real."]}, "run_times": {"this_property": ["Our DFT code, r²SCAN single point with Bader charges (8 atoms, 1,944 k-points, spin-polarised): 60 s on 16 vCPUs (Intel Xeon)."]}}